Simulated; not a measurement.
{"formula": "Co3SnC", "space_group": "Pm-3m", "property": "magnetic moments under pressure", "method": {"name": "r²SCAN, from cells of slightly less and more volume with the shape and atoms relaxed, at 0 K", "program": "dft", "known_error": "In our tests of r²SCAN on three strongly magnetic metals, the net moment's fall with pressure was within 12% of the measured one in two of them, but three times too small in YFe₂, and in 29 crystals whose d ln m/d ln V was 1 or more, another meta-GGA found no magnetic order in half, and typically differed by a factor of two in the rest."}, "notes": ["The values leave out spin–orbit coupling.", "The remaining notes are on the crystal's structure and ground state.", "r²SCAN puts the magnetic metals Cr, Fe and Co too low in energy beside many of their compounds, so one that has been made can seem unstable, most of all where that element is among its competing phases. r²SCAN puts grey tin, the reference for Sn, about 0.1 eV per atom too far below white tin, the metal (against the real difference in Mehl et al., arXiv:2010.07168). So a metal's formation energy can be about 0.1 eV too high for each Sn atom, as our fit to measured intermetallics also finds, with a wide scatter. That changes its energy above the hull only where elemental Sn is a competing phase.", "r²SCAN can give a metal moments that are too large, or that the real one lacks, and can choose the wrong order."], "structure": {"cell": {"a": 3.825}, "sites": [["Co", "3c", 0, 0.5, 0.5], ["Sn", "1a", 0, 0, 0], ["C", "1b", 0.5, 0.5, 0.5]], "relaxed_in": "r²SCAN", "starting_structure": "a calculated one from the Materials Project"}, "values": {"log_moment_slope_with_log_volume": 1.05, "hydrostatic_bulk_modulus_GPa": 218}, "ground_state": {"method": "r²SCAN", "program": "dft", "energy_above_hull_meV_per_atom": 148, "magnetic_order": "ferromagnetic"}, "notes_on_the_results": {"notes": ["With 2% less and more volume (steps of 0.02 in ln V), and the shape and atoms relaxed, in the same magnetic order, the pressure changes by +4.57 and −4.17 GPa, which is a bulk modulus of 218 GPa.", "The integral of the spin density's size, which is 0.67 μB per atom, changes by −2.15% when squeezed and by +2.05% when stretched, so d ln m/d ln V is 1.05. The net moment changes by −0.051 and +0.048 μB per formula unit."]}, "run_times": {"this_property": ["r²SCAN relaxation in a fixed cell, 3 runs (5 atoms, 1,458 k-points, spin-polarised, 1 step): 8 to 15 s each on 4 vCPUs (AMD EPYC), summing to 32 s."]}}